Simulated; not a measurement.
{"formula": "LiClO4", "space_group": "Pnma", "property": "infrared spectrum", "method": {"name": "r²SCAN, from the harmonic vibrations at Γ and the Born charges", "program": "dft", "known_error": "In our tests of r²SCAN on 200 measured infrared and Raman lines of 41 crystals, half of the frequencies were within 1.6% and nine in ten within 7%, soft ones worst, but no intensity was compared with a measurement."}, "notes": ["By symmetry, the optical modes are 9Ag + 6B1g + 9B2g + 6B3g, seen in Raman spectra alone; 11B1u + 8B2u + 11B3u, seen in infrared spectra alone; and 9Au, seen in neither.", "Only a few kinds of bond are examined in naming a mode's motion, so it may also stretch others.", "The lines are at their harmonic, transverse frequencies, and a negative one is imaginary. Stability away from Γ wasn't calculated. Intensities are areas, averaged over directions and for a mole of the formula as it's written. A relative one has the largest as 100, and is null where symmetry forbids the line. Brackets give the direction of the field that is absorbed. Only the main shares of the kinetic energy are given.", "The remaining notes are on the crystal's structure and ground state.", "The gap in r²SCAN is typically 20 to 30% too narrow, by our tests."], "caution": "Some of these results are doubtful; see the notes after them.", "structure": {"cell": {"a": 8.653, "b": 6.776, "c": 4.826}, "sites": [["Li", "4a", 0, 0, 0], ["Cl", "4c", 0.1823, 0.25, 0.4642], ["O", "4c", 0.1301, 0.25, 0.7487], ["O", "4c", 0.3508, 0.25, 0.4545], ["O", "8d", 0.128, 0.0746, 0.3274]], "relaxed_in": "r²SCAN", "starting_structure": "a measured one from the Crystallography Open Database"}, "values": {"infrared_active_lines": 30, "strongest_line_cm-1": null, "as_calculated_for_the_unstable_structure": {"strongest_line_cm-1": 1115, "its_intensity_km_per_mol": 622, "total_intensity_km_per_mol": 2974, "highest_polar_longitudinal_frequency_cm-1": 1220, "lines": [{"frequency_cm-1": -103, "symmetry": "B2u (∥ b)", "relative_intensity": 8, "raman_active": false, "kinetic_energy": "Li 86%"}, {"frequency_cm-1": -99, "symmetry": "Au", "relative_intensity": null, "raman_active": false, "kinetic_energy": "Li 85%"}, {"frequency_cm-1": 67, "symmetry": "B3u (∥ a)", "relative_intensity": 0, "raman_active": false, "kinetic_energy": "O 64%, Cl 22%", "motion": "shifts ClO₄ groups"}, {"frequency_cm-1": 72, "symmetry": "B3g", "relative_intensity": null, "raman_active": true, "kinetic_energy": "O 65%, Cl 35%", "motion": "shifts ClO₄ groups"}, {"frequency_cm-1": 94, "symmetry": "B1u (∥ c)", "relative_intensity": 0, "raman_active": false, "kinetic_energy": "O 96%", "motion": "turns ClO₄ groups"}, {"frequency_cm-1": 95, "symmetry": "B3u (∥ a)", "relative_intensity": 21, "raman_active": false, "kinetic_energy": "Li 80%, O 17%"}, {"frequency_cm-1": 97, "symmetry": "Ag", "relative_intensity": null, "raman_active": true, "kinetic_energy": "O 67%, Cl 33%", "motion": "shifts ClO₄ groups"}, {"frequency_cm-1": 117, "symmetry": "B2g", "relative_intensity": null, "raman_active": true, "kinetic_energy": "O 94%", "motion": "turns ClO₄ groups"}, {"frequency_cm-1": 119, "symmetry": "B1g", "relative_intensity": null, "raman_active": true, "kinetic_energy": "O 72%, Cl 28%", "motion": "shifts ClO₄ groups"}, {"frequency_cm-1": 120, "symmetry": "Au", "relative_intensity": null, "raman_active": false, "kinetic_energy": "O 83%", "motion": "turns ClO₄ groups"}, {"frequency_cm-1": 122, "symmetry": "B2g", "relative_intensity": null, "raman_active": true, "kinetic_energy": "O 71%, Cl 29%", "motion": "shifts ClO₄ groups"}, {"frequency_cm-1": 122, "symmetry": "Ag", "relative_intensity": null, "raman_active": true, "kinetic_energy": "O 67%, Cl 33%", "motion": "shifts ClO₄ groups"}, {"frequency_cm-1": 126, "symmetry": "Au", "relative_intensity": null, "raman_active": false, "kinetic_energy": "O 79%, Cl 17%"}, {"frequency_cm-1": 132, "symmetry": "B1u (∥ c)", "relative_intensity": 12, "raman_active": false, "kinetic_energy": "O 52%, Li 28%, Cl 21%", "motion": "shifts ClO₄ groups"}, {"frequency_cm-1": 142, "symmetry": "Au", "relative_intensity": null, "raman_active": false, "kinetic_energy": "O 71%, Li 23%", "motion": "turns ClO₄ groups"}, {"frequency_cm-1": 147, "symmetry": "B2u (∥ b)", "relative_intensity": 1, "raman_active": false, "kinetic_energy": "O 88%", "motion": "turns ClO₄ groups"}, {"frequency_cm-1": 152, "symmetry": "Ag", "relative_intensity": null, "raman_active": true, "kinetic_energy": "O 98%", "motion": "turns ClO₄ groups"}, {"frequency_cm-1": 154, "symmetry": "B2g", "relative_intensity": null, "raman_active": true, "kinetic_energy": "O 64%, Cl 36%", "motion": "shifts ClO₄ groups"}, {"frequency_cm-1": 156, "symmetry": "B1g", "relative_intensity": null, "raman_active": true, "kinetic_energy": "O 99%", "motion": "turns ClO₄ groups"}, {"frequency_cm-1": 159, "symmetry": "B2u (∥ b)", "relative_intensity": 0, "raman_active": false, "kinetic_energy": "O 93%", "motion": "turns ClO₄ groups"}, {"frequency_cm-1": 161, "symmetry": "B3g", "relative_intensity": null, "raman_active": true, "kinetic_energy": "O 99%", "motion": "turns ClO₄ groups"}, {"frequency_cm-1": 164, "symmetry": "B3u (∥ a)", "relative_intensity": 0, "raman_active": false, "kinetic_energy": "O 85%", "motion": "turns ClO₄ groups"}, {"frequency_cm-1": 170, "symmetry": "B1u (∥ c)", "relative_intensity": 19, "raman_active": false, "kinetic_energy": "Li 69%, O 19%"}, {"frequency_cm-1": 171, "symmetry": "B3g", "relative_intensity": null, "raman_active": true, "kinetic_energy": "O 100%", "motion": "turns ClO₄ groups"}, {"frequency_cm-1": 190, "symmetry": "B1g", "relative_intensity": null, "raman_active": true, "kinetic_energy": "O 91%", "motion": "turns ClO₄ groups"}, {"frequency_cm-1": 232, "symmetry": "B2u (∥ b)", "relative_intensity": 15, "raman_active": false, "kinetic_energy": "Li 95%"}, {"frequency_cm-1": 236, "symmetry": "Au", "relative_intensity": null, "raman_active": false, "kinetic_energy": "Li 89%"}, {"frequency_cm-1": 293, "symmetry": "B1u (∥ c)", "relative_intensity": 5, "raman_active": false, "kinetic_energy": "Li 95%"}, {"frequency_cm-1": 306, "symmetry": "B3u (∥ a)", "relative_intensity": 31, "raman_active": false, "kinetic_energy": "Li 94%"}, {"frequency_cm-1": 379, "symmetry": "Au", "relative_intensity": null, "raman_active": false, "kinetic_energy": "Li 89%"}, {"frequency_cm-1": 388, "symmetry": "B2u (∥ b)", "relative_intensity": 15, "raman_active": false, "kinetic_energy": "Li 89%"}, {"frequency_cm-1": 419, "symmetry": "B3u (∥ a)", "relative_intensity": 3, "raman_active": false, "kinetic_energy": "Li 70%, O 29%"}, {"frequency_cm-1": 430, "symmetry": "B1u (∥ c)", "relative_intensity": 7, "raman_active": false, "kinetic_energy": "Li 51%, O 49%"}, {"frequency_cm-1": 450, "symmetry": "Ag", "relative_intensity": null, "raman_active": true, "kinetic_energy": "O 100%", "motion": "bends ClO₄ groups"}, {"frequency_cm-1": 460, "symmetry": "B2g", "relative_intensity": null, "raman_active": true, "kinetic_energy": "O 100%", "motion": "bends ClO₄ groups"}, {"frequency_cm-1": 467, "symmetry": "B3u (∥ a)", "relative_intensity": 4, "raman_active": false, "kinetic_energy": "O 74%, Li 26%", "motion": "bends ClO₄ groups"}, {"frequency_cm-1": 473, "symmetry": "Au", "relative_intensity": null, "raman_active": false, "kinetic_energy": "O 99%", "motion": "bends ClO₄ groups"}, {"frequency_cm-1": 475, "symmetry": "B1g", "relative_intensity": null, "raman_active": true, "kinetic_energy": "O 100%", "motion": "bends ClO₄ groups"}, {"frequency_cm-1": 475, "symmetry": "B2u (∥ b)", "relative_intensity": 0, "raman_active": false, "kinetic_energy": "O 99%", "motion": "bends ClO₄ groups"}, {"frequency_cm-1": 479, "symmetry": "B1u (∥ c)", "relative_intensity": 8, "raman_active": false, "kinetic_energy": "O 54%, Li 45%"}, {"frequency_cm-1": 482, "symmetry": "B3g", "relative_intensity": null, "raman_active": true, "kinetic_energy": "O 100%", "motion": "bends ClO₄ groups"}, {"frequency_cm-1": 606, "symmetry": "Ag", "relative_intensity": null, "raman_active": true, "kinetic_energy": "O 77%, Cl 23%", "motion": "bends ClO₄ groups"}, {"frequency_cm-1": 609, "symmetry": "B2g", "relative_intensity": null, "raman_active": true, "kinetic_energy": "O 80%, Cl 20%", "motion": "bends ClO₄ groups"}, {"frequency_cm-1": 609, "symmetry": "B1u (∥ c)", "relative_intensity": 6, "raman_active": false, "kinetic_energy": "O 78%, Cl 22%", "motion": "bends ClO₄ groups"}, {"frequency_cm-1": 610, "symmetry": "B3u (∥ a)", "relative_intensity": 0, "raman_active": false, "kinetic_energy": "O 78%, Cl 21%", "motion": "bends ClO₄ groups"}, {"frequency_cm-1": 612, "symmetry": "Ag", "relative_intensity": null, "raman_active": true, "kinetic_energy": "O 77%, Cl 23%", "motion": "bends ClO₄ groups"}, {"frequency_cm-1": 620, "symmetry": "B2g", "relative_intensity": null, "raman_active": true, "kinetic_energy": "O 80%, Cl 20%", "motion": "bends ClO₄ groups"}, {"frequency_cm-1": 620, "symmetry": "B3u (∥ a)", "relative_intensity": 1, "raman_active": false, "kinetic_energy": "O 77%, Cl 21%", "motion": "bends ClO₄ groups"}, {"frequency_cm-1": 621, "symmetry": "B1u (∥ c)", "relative_intensity": 0, "raman_active": false, "kinetic_energy": "O 77%, Cl 20%", "motion": "bends ClO₄ groups"}, {"frequency_cm-1": 653, "symmetry": "B3g", "relative_intensity": null, "raman_active": true, "kinetic_energy": "O 78%, Cl 22%", "motion": "bends ClO₄ groups"}, {"frequency_cm-1": 659, "symmetry": "B2u (∥ b)", "relative_intensity": 11, "raman_active": false, "kinetic_energy": "O 74%, Cl 23%", "motion": "bends ClO₄ groups"}, {"frequency_cm-1": 662, "symmetry": "B1g", "relative_intensity": null, "raman_active": true, "kinetic_energy": "O 82%, Cl 18%", "motion": "bends ClO₄ groups"}, {"frequency_cm-1": 672, "symmetry": "Au", "relative_intensity": null, "raman_active": false, "kinetic_energy": "O 77%, Cl 18%", "motion": "bends ClO₄ groups"}, {"frequency_cm-1": 966, "symmetry": "B2g", "relative_intensity": null, "raman_active": true, "kinetic_energy": "O 99%", "motion": "stretches Cl–O symmetrically"}, {"frequency_cm-1": 967, "symmetry": "B1u (∥ c)", "relative_intensity": 0, "raman_active": false, "kinetic_energy": "O 97%", "motion": "stretches Cl–O symmetrically"}, {"frequency_cm-1": 967, "symmetry": "Ag", "relative_intensity": null, "raman_active": true, "kinetic_energy": "O 97%", "motion": "stretches Cl–O symmetrically"}, {"frequency_cm-1": 970, "symmetry": "B3u (∥ a)", "relative_intensity": 2, "raman_active": false, "kinetic_energy": "O 98%", "motion": "stretches Cl–O symmetrically"}, {"frequency_cm-1": 1062, "symmetry": "Ag", "relative_intensity": null, "raman_active": true, "kinetic_energy": "O 58%, Cl 42%", "motion": "stretches Cl–O antisymmetrically"}, {"frequency_cm-1": 1082, "symmetry": "B3u (∥ a)", "relative_intensity": 95, "raman_active": false, "kinetic_energy": "O 56%, Cl 44%", "motion": "stretches Cl–O antisymmetrically"}, {"frequency_cm-1": 1102, "symmetry": "B1u (∥ c)", "relative_intensity": 7, "raman_active": false, "kinetic_energy": "O 58%, Cl 41%", "motion": "stretches Cl–O antisymmetrically"}, {"frequency_cm-1": 1105, "symmetry": "Ag", "relative_intensity": null, "raman_active": true, "kinetic_energy": "O 58%, Cl 42%", "motion": "stretches Cl–O antisymmetrically"}, {"frequency_cm-1": 1115, "symmetry": "B1u (∥ c)", "relative_intensity": 100, "raman_active": false, "kinetic_energy": "O 56%, Cl 43%", "motion": "stretches Cl–O antisymmetrically"}, {"frequency_cm-1": 1120, "symmetry": "B2g", "relative_intensity": null, "raman_active": true, "kinetic_energy": "O 56%, Cl 44%", "motion": "stretches Cl–O antisymmetrically"}, {"frequency_cm-1": 1132, "symmetry": "B2u (∥ b)", "relative_intensity": 100, "raman_active": false, "kinetic_energy": "O 59%, Cl 41%", "motion": "stretches Cl–O antisymmetrically"}, {"frequency_cm-1": 1140, "symmetry": "B3u (∥ a)", "relative_intensity": 4, "raman_active": false, "kinetic_energy": "O 56%, Cl 43%", "motion": "stretches Cl–O antisymmetrically"}, {"frequency_cm-1": 1161, "symmetry": "B3g", "relative_intensity": null, "raman_active": true, "kinetic_energy": "O 58%, Cl 42%", "motion": "stretches Cl–O antisymmetrically"}, {"frequency_cm-1": 1165, "symmetry": "Au", "relative_intensity": null, "raman_active": false, "kinetic_energy": "O 56%, Cl 43%", "motion": "stretches Cl–O antisymmetrically"}, {"frequency_cm-1": 1180, "symmetry": "B2g", "relative_intensity": null, "raman_active": true, "kinetic_energy": "O 56%, Cl 44%", "motion": "stretches Cl–O antisymmetrically"}, {"frequency_cm-1": 1202, "symmetry": "B1g", "relative_intensity": null, "raman_active": true, "kinetic_energy": "O 56%, Cl 44%", "motion": "stretches Cl–O antisymmetrically"}]}}, "ground_state": {"method": "r²SCAN", "program": "dft", "energy_above_hull_meV_per_atom": 64, "magnetic_order": "none"}, "notes_on_the_results": {"notes": ["The second strongest line, at 1132 cm⁻¹, is 100% as strong as the strongest, so a small error could make them change places. No line or strength counts as a value, since the structure is unstable.", "The Born charges, as means over directions and each element's atoms, are 1.26 for Li, 3.47 for Cl and −1.18 for O. A line's dipole needn't follow from the mean Born charges, since their principal values run from −2.10 to −0.68 for O.", "An imaginary frequency means that in r²SCAN the crystal would distort along that vibration. Moving the atoms along the vibration at 103i cm⁻¹ would lower the space group to Pna2_1.", "The remaining notes are on the crystal's structure and ground state.", "Learned potentials relaxed some other structures of this formula and put them higher, and DFT didn't calculate them, so one may still be lower."]}, "run_times": {"this_property": ["r²SCAN DFPT Γ-point phonons, permittivity and Born charges with their ground state (24 atoms, 36 k-points, further k-points of its own for the field's response): 35 s on 16 vCPUs (Intel Xeon)."]}}